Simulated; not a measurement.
{"formula": "Sr2Ag9Zn6", "space_group": "P6/mmm", "property": "Bader charges", "method": {"name": "r²SCAN, with Bader's analysis of the density", "program": "our DFT code", "known_error": "In our tests on over 100 crystals, our DFT code's and VASP's mean charges of an element differed by 0.01 e in the median, and by about 0.3 e at most, in perchlorates, where our DFT code's match a calculation with all the electrons."}, "notes": ["Sites are numbered by element in the order of the structure's list, and are given only where an element's atoms differ by 0.05 e or more.", "A Bader charge is not an oxidation state: in a salt it's usually smaller, and in an alloy it also counts how the atoms share the space.", "Our own script averages the atoms' charges, and gives any maximum of the density on a bond between two like atoms of a non-metal or metalloid to those atoms.", "Electrons between the atoms, as in an electride, count as an atom's unless the density has a maximum there."], "values": {"mean_charges_e": {"Sr": 1.4, "Ag": -0.36, "Zn": 0.08}, "charges_of_unlike_sites_e": {"Ag1": -0.44, "Ag2": -0.33, "Zn1": 0.24, "Zn2": 0.0}, "mean_basin_volumes_Å3": {"Sr": 20.1, "Ag": 23.4, "Zn": 17.5}}, "structure": {"cell": {"a": 5.698, "c": 12.686}, "sites": [["Sr", "2e", 0, 0, 0.1776], ["Ag", "3f", 0.5, 0, 0], ["Ag", "6i", 0.5, 0, 0.3354], ["Zn", "2d", "1/3", "2/3", 0.5], ["Zn", "4h", "1/3", "2/3", 0.1666]], "relaxed_in": "r²SCAN", "starting_structure": "a calculated one from the Alexandria database"}, "ground_state": {"method": "r²SCAN", "program": "our DFT code", "energy_above_hull_meV_per_atom": 103, "magnetic_order": "none"}, "run_times": {"this_property": ["Our DFT code, r²SCAN single point with Bader charges (17 atoms, 324 k-points): 91 s on 4 vCPUs (Intel Xeon)."]}}